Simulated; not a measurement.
{"formula": "K2LiOCl", "space_group": "P4/mmm", "property": "effective masses", "method": {"name": "r²SCAN without spin–orbit coupling or phonons, as the bare bands' conductivity masses, averaged over each edge's carriers at 300 K", "program": "The DFT code and BoltzTraP2 26.3.1", "known_error": "In our tests against HSE06 with spin–orbit coupling, r²SCAN's mean masses were 8% off for the electrons of 12 semiconductors and 13% off for the holes of nine, which were mostly too light."}, "notes": ["A carrier's mass is the harmonic mean over directions.", "The distance to the next band is the least at one k-point, among the states within 0.1 eV of the edge.", "The remaining notes are on the crystal's structure and ground state.", "The gap in r²SCAN is typically 20 to 30% too narrow, by our tests."], "structure": {"cell": {"a": 5.372, "c": 3.663}, "sites": [["K", "2e", 0, 0.5, 0.5], ["Li", "1a", 0, 0, 0], ["O", "1b", 0, 0, 0.5], ["Cl", "1c", 0.5, 0.5, 0]], "relaxed_in": "r²SCAN", "starting_structure": "a calculated one from the Alexandria database"}, "values": {"electron_mass_mₑ": 0.48, "electron_masses_by_direction_mₑ": {"in the ab plane": 0.46, "along c": 0.52}, "electron_density_of_states_mass_mₑ": 0.47, "effective_density_of_conduction_states_at_300_K_per_cm3": 8.2e+18, "conduction_bottom_at": "Γ", "distance_to_the_next_conduction_band_eV": 2.11, "hole_mass_mₑ": 2.2, "hole_masses_by_direction_mₑ": {"in the ab plane": 1.8, "along c": 3.7}, "hole_density_of_states_mass_mₑ": 5.6, "effective_density_of_valence_states_at_300_K_per_cm3": 3.3e+20, "valence_top_at": "Z", "distance_to_the_next_valence_band_eV": 0.0}, "ground_state": {"method": "r²SCAN", "program": "dft", "energy_above_hull_meV_per_atom": 73, "magnetic_order": "none"}, "notes_on_the_results": {"notes": ["Two bands meet at the valence top, to within 5 meV."]}, "run_times": {"this_property": ["r²SCAN single point with band energies, 7 runs (5 atoms, 90 k-points): from 6 s (bands at 1 k-point) to 13 s (bands at 320 k-points) on 4 vCPUs (Intel Xeon), summing to 69 s.", "BoltzTraP2, band interpolation and Boltzmann transport (5 atoms, 3 bands, 545 irreducible k-points): 24 s on 4 vCPUs (AMD EPYC).", "Together these used 6.2 vCPU-minutes."]}}